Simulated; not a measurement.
{"formula": "Pb3AlF9·H2O", "space_group": "P-1", "property": "refractive index and optical absorption", "method": {"name": "r²SCAN with spin–orbit coupling, by independent particles, with the shift that would give HSE06's gap without the coupling, and without excitons, local fields or phonons", "program": "dft", "known_error": "In our tests it missed 15 measured gaps of compounds of Tl, Pb or Bi by 0.4 eV on average, mostly too low, and eight refractive indices were 4% too high."}, "notes": ["Each transition is smeared by 0.1 eV, which limits how well an onset is placed.", "In our tests on five halides of Tl or Pb, HSE06's gap with the coupling was 0.4 to 1.0 eV narrower than the measured one.", "The remaining notes are on the crystal's structure and ground state.", "The gap of a halide in r²SCAN is typically 25 to 35% too narrow, by our tests.", "With spin–orbit coupling a gap in r²SCAN is usually too narrow, so it needn't be nearer the real one than the gap without."], "values": {"refractive_index_at_long_wavelengths": 1.73, "electronic_permittivity": 3.01, "refractive_index_at_589_nm": 1.76, "refractive_index_at_589_nm_by_polarisation": {"at 28° from c": 1.76, "at 15° from a": 1.76, "at 14° from b": 1.77}, "birefringence_at_long_wavelengths": 0.01, "birefringence_at_589_nm": 0.011, "abbe_number": 38, "onset_of_direct_absorption_at_1_per_μm_eV": 5.78, "onset_above_band_gap_eV": 0.06, "onset_of_direct_absorption_at_10_per_μm_eV": 6.14, "direct_absorption_at_589_nm_per_μm": 0, "efficiency_of_an_ideal_solar_cell_0.5_μm_thick_by_direct_absorption_percent": 0.0}, "measured": ["Measured: refractive index 1.694 (aravaipaite, single crystal, at 589 nm, greatest principal value).", "Measured: refractive index 1.678 (aravaipaite, single crystal, at 589 nm, least principal value)."], "structure": {"cell": {"a": 5.645, "b": 5.87, "c": 12.663, "alpha": 99.12, "beta": 93.82, "gamma": 90.72}, "sites": [["Pb", "2i", 0.1884, 0.3775, 0.1343], ["Pb", "2i", 0.2301, 0.989, 0.3834], ["Pb", "2i", 0.2533, 0.5557, 0.6192], ["Al", "2i", 0.3011, 0.1218, 0.8074], ["O", "2i", 0.1605, 0.7207, 0.0174], ["H", "2i", 0.1, 0.8395, 0.0717], ["H", "2i", 0.3287, 0.7603, 0.0144], ["F", "2i", -0.0036, 0.2595, 0.51], ["F", "2i", 0.0256, 0.9842, 0.8336], ["F", "2i", 0.1292, 0.3775, 0.7919], ["F", "2i", 0.1617, 0.369, 0.3278], ["F", "2i", 0.231, 0.0185, 0.664], ["F", "2i", 0.3687, 0.2184, 0.9474], ["F", "2i", 0.4422, 0.7234, 0.2283], ["F", "2i", 0.4654, 0.8616, 0.8076], ["F", "2i", 0.4956, 0.2506, 0.5033]], "relaxed_in": "r²SCAN", "starting_structure": "a measured one from the Crystallography Open Database"}, "ground_state": {"method": "r²SCAN", "program": "dft", "energy_above_hull_meV_per_atom": 0, "magnetic_order": "none"}, "notes_on_the_results": {"notes": ["Every transition is moved up by 0.92 eV, which without the coupling would make the least direct gap 6.28 eV, as in HSE06. The coupling narrows r²SCAN's least direct gap by 0.54 eV, to 4.83 eV, which the shift makes 5.74 eV. It narrows r²SCAN's band gap by 0.50 eV, and the same change turns the 6.22 eV in HSE06 into 5.73 eV.", "Some polarisation reaches 1 per μm at 5.74 eV, and at 5.89 eV all of them do, a spread of 0.15 eV. The first polarisation lies at 19° from c and the last at 23° from b, 86° apart.", "Up to 13 eV, the mean ε₂, smoothed, has peaks of 5.5 at 6.6 eV, 4.2 at 8.3 eV and 3.4 at 9.9 eV.", "Without the coupling, by the same functional and shift, absorption would reach 1 per μm at 6.36 eV, which is 0.14 eV above its band gap of 6.22 eV; the spread between polarisations would be 0.19 eV; the index at 589 nm would be 1.74; the Abbe number would be 44.4; a film's efficiency would be 0.0%."]}, "run_times": {"this_property": ["r²SCAN single point, 2 runs (32 atoms): 10 s (24 k-points) and 24 s (112 k-points) on 16 vCPUs (AMD EPYC).", "HSE06 single point with band energies (32 atoms, 16 k-points, bands at 4 k-points): 47 s on 16 vCPUs (AMD EPYC).", "r²SCAN+SOC single point with band energies (32 atoms, 24 k-points, with a search for the band edges over many further k-points): 91 s on 16 vCPUs (AMD EPYC).", "r²SCAN+SOC single point with independent-particle optics (32 atoms, 36 k-points, 288-point k-mesh for the optics, 182 empty bands): 43 min on 32 vCPUs (AMD EPYC).", "r²SCAN single point with independent-particle optics, 2 runs (32 atoms, 91 empty bands): 2.9 min (36 k-points, 288-point k-mesh for the optics) and 7.3 min (50 k-points) on 16 vCPUs (AMD EPYC).", "Together these used 27 vCPU-hours."]}}